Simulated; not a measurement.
{"material": "amorphous Nb₀.₉Hf₀.₁O₂.₁N₀.₂₃ on Si", "family": "amorphous insulators on silicon, germanium and other cubic channels", "design": {"channel": "Si", "host": "Nb", "guest": "Hf", "share": 0.1, "nitrogen": 0.1}, "what": "one periodic stack of amorphous Nb₀.₉Hf₀.₁O₂.₁N₀.₂₃ and Si(001), with two interfaces", "formula": "Hf3Nb29N9O81Si88", "method": "A stack is periodic, with two abrupt interfaces on Si(001), and has no native oxide, interlayer, hydrogen or fixed charge. The insulator has just enough extra anions to take the electrons of the faces' cut bonds. The insulator was melted and quenched between the faces by the learned potential PET-MAD, with every mass set to 25 u, under restraints that keep the channel whole, its back bonds free of anions, the anions apart and the film unpolarised. Then r²SCAN relaxed it for up to about eight steps at one k-point, with the channel's inner planes held, and lined up the two sides by the potentials at their atoms. The insulator's edges are medians over 6 cells of the glass alone, which PET-MAD quenched and r²SCAN relaxed. They are from PBE0 with 1/ε∞ of exact exchange, in one snapshot of PET-MAD's zero-point and 300 K vibrations. The channel's edges are HSE06's at r²SCAN's lattice, with the valence edge raised as spin–orbit coupling raises r²SCAN's. The code is our DFT code, but for the channel's lattice and spin–orbit shift and the glass's ε∞, which are VASP's.", "check_against_measurements": {"summary": "This method failed its check, against internal photoemission from one group on 12 channels and photoemission from seven groups on silicon. Between channels, a change in the insulator's conduction edge over the channel's valence edge was 0.68 eV off (root mean square), where 0.5 was allowed and predicting no change gives 0.70. A change of insulator was 0.69 eV off for electrons, against 0.64, and 0.87 for holes, against 0.92. Without silica, both were about twice as far off as predicting no change. Against internal photoemission, the conduction edges of insulators other than silica lay 0.5 eV too low on silicon, on average, and 0.5 eV too high on germanium. Barriers for holes were 0.7 eV too high on average, and Al₂O₃'s and HfO₂'s on silicon 0.9 to 2.3 eV too high. Nine of the alloy channels weren't compared, SiGe among them. The channel's gap, which the barrier for electrons subtracts, is unchecked, as are the density, the permittivity and the bonds.", "properties": {}}, "caveats": ["The potential feels no long-range field, and it sets where the ions near the interface end up, and so the interface's dipole. Melting eight pairs again in r²SCAN moved their mean barriers by up to 0.7 eV, and the standard errors leave that out.", "A stack has a gap if r²SCAN gives it over 0.3 eV at its one k-point. The others are averaged in, and the mean is unsound if they are the majority.", "By our own rule, a cell is partly crystallised if its cations' strongest Bragg peak is over half a perfect crystal's. Glassy ones have 0.15 to 0.4 of it, and some lie between.", "The hybrid's gaps of these glasses can miss those of real films by about 2 eV either way. Silica's is 9.9 eV against a measured 8.9 (Afanas'ev and Stesmans, 2000)."], "this_stack": {"electron_barrier_ev": null, "hole_barrier_ev": null, "r2scan_gap_at_one_k_point_ev": 0.021}, "mean_of_all_stacks": {"electron_barrier_ev": null, "hole_barrier_ev": null, "percent_with_a_gap": 10.0}, "partly_crystallised": false, "strongest_bragg_peak_of_the_cations": 0.288, "mean_atom_of_the_channel_faces": {"bonds_to_insulator_anions": 2.125, "bonds_to_insulator_cations": 0.0, "bonds_along_the_face": 0.0, "share_with_under_four_bonds": 0.0}, "largest_force_left_ev_angstrom": 1.467, "quench_ps": 13.8, "structure_from_learned_potential": {"lattice_angstrom": [[10.88, 0.0, 0.0], [0.0, 10.88, 0.0], [0.0, 0.0, 35.062]], "sites_fractional": [["Si", 0.9782, 0.989, 0.3906], ["Si", 0.2796, 0.2706, 0.3887], ["Si", 0.0139, 0.5292, 0.3885], ["Si", 0.2393, 0.7171, 0.3906], ["Si", 0.5599, 0.0097, 0.4026], ["Si", 0.7347, 0.2318, 0.3857], ["Si", 0.4816, 0.4841, 0.3813], ["Si", 0.7811, 0.7702, 0.3857], ["Si", 0.121, 0.3722, 0.3529], ["Si", 0.3872, 0.1169, 0.353], ["Si", 0.1346, 0.8815, 0.3552], ["Si", 0.371, 0.6245, 0.3454], ["Si", 0.6314, 0.3762, 0.3477], ["Si", 0.8733, 0.12, 0.348], ["Si", 0.6249, 0.8764, 0.3512], ["Si", 0.881, 0.6292, 0.3465], ["Si", 0.9998, 0.25, 0.3116], ["Si", 0.2549, 0.0033, 0.313], ["Si", 0.0096, 0.7588, 0.3113], ["Si", 0.2429, 0.4946, 0.3101], ["Si", 0.4988, 0.248, 0.3112], ["Si", 0.7468, 0.9977, 0.3099], ["Si", 0.501, 0.7535, 0.3107], ["Si", 0.7533, 0.5029, 0.3098], ["Si", 0.125, 0.125, 0.2715], ["Si", 0.375, 0.375, 0.2715], ["Si", 0.125, 0.625, 0.2715], ["Si", 0.375, 0.875, 0.2715], ["Si", 0.625, 0.125, 0.2715], ["Si", 0.875, 0.375, 0.2715], ["Si", 0.625, 0.625, 0.2715], ["Si", 0.875, 0.875, 0.2715], ["Si", 0.0, 0.0, 0.2327], ["Si", 0.25, 0.25, 0.2327], ["Si", 0.0, 0.5, 0.2327], ["Si", 0.25, 0.75, 0.2327], ["Si", 0.5, 0.0, 0.2327], ["Si", 0.75, 0.25, 0.2327], ["Si", 0.5, 0.5, 0.2327], ["Si", 0.75, 0.75, 0.2327], ["Si", 0.125, 0.375, 0.1939], ["Si", 0.375, 0.125, 0.1939], ["Si", 0.125, 0.875, 0.1939], ["Si", 0.375, 0.625, 0.1939], ["Si", 0.625, 0.375, 0.1939], ["Si", 0.875, 0.125, 0.1939], ["Si", 0.625, 0.875, 0.1939], ["Si", 0.875, 0.625, 0.1939], ["Si", 0.0, 0.25, 0.1552], ["Si", 0.25, 0.0, 0.1552], ["Si", 0.0, 0.75, 0.1552], ["Si", 0.25, 0.5, 0.1552], ["Si", 0.5, 0.25, 0.1552], ["Si", 0.75, 0.0, 0.1552], ["Si", 0.5, 0.75, 0.1552], ["Si", 0.75, 0.5, 0.1552], ["Si", 0.125, 0.125, 0.1164], ["Si", 0.375, 0.375, 0.1164], ["Si", 0.125, 0.625, 0.1164], ["Si", 0.375, 0.875, 0.1164], ["Si", 0.625, 0.125, 0.1164], ["Si", 0.875, 0.375, 0.1164], ["Si", 0.625, 0.625, 0.1164], ["Si", 0.875, 0.875, 0.1164], ["Si", 0.9994, 0.0005, 0.0769], ["Si", 0.2502, 0.2523, 0.0788], ["Si", 0.9987, 0.5006, 0.0762], ["Si", 0.2498, 0.7493, 0.0761], ["Si", 0.4988, 0.0019, 0.0784], ["Si", 0.7487, 0.25, 0.0757], ["Si", 0.499, 0.4991, 0.0769], ["Si", 0.7578, 0.743, 0.0782], ["Si", 0.1255, 0.3739, 0.0392], ["Si", 0.3797, 0.1348, 0.0415], ["Si", 0.1259, 0.8763, 0.0375], ["Si", 0.377, 0.6263, 0.0368], ["Si", 0.6133, 0.3664, 0.0368], ["Si", 0.8766, 0.1262, 0.0367], ["Si", 0.6275, 0.87, 0.0441], ["Si", 0.8802, 0.6242, 0.0344], ["Si", 0.0347, 0.223, 0.9994], ["Si", 0.2446, 0.0207, 0.003], ["Si", 0.9792, 0.7827, 0.995], ["Si", 0.2628, 0.4842, 0.0001], ["Si", 0.4704, 0.2845, 0.9851], ["Si", 0.7573, 0.9783, 0.0039], ["Si", 0.5305, 0.7344, 0.0015], ["Si", 0.724, 0.5153, 0.0009], ["Nb", 0.0396, 0.419, 0.5299], ["N", 0.9531, 0.3022, 0.4934], ["O", 0.9932, 0.2493, 0.8651], ["O", 0.0894, 0.5087, 0.8066], ["O", 0.0008, 0.4332, 0.5827], ["O", 0.1402, 0.8819, 0.7293], ["O", 0.9259, 0.0904, 0.6277], ["O", 0.2101, 0.6089, 0.5933], ["O", 0.5936, 0.2701, 0.8804], ["O", 0.5581, 0.0148, 0.9013], ["O", 0.3633, 0.3946, 0.8836], ["Nb", 0.1251, 0.3337, 0.6927], ["N", 0.0346, 0.6543, 0.7315], ["N", 0.1083, 0.4461, 0.8827], ["Nb", 0.0011, 0.8927, 0.9029], ["O", 0.03, 0.7693, 0.95], ["Nb", 0.9502, 0.6862, 0.5241], ["N", 0.1059, 0.5806, 0.5181], ["Nb", 0.0154, 0.1335, 0.4795], ["O", 0.1257, 0.6235, 0.3996], ["O", 0.3151, 0.7142, 0.4328], ["O", 0.78, 0.2172, 0.7984], ["O", 0.1263, 0.0811, 0.8285], ["Hf", 0.9249, 0.1173, 0.8295], ["O", 0.2828, 0.9151, 0.8192], ["Nb", 0.4481, 0.0245, 0.4874], ["O", 0.7361, 0.716, 0.4273], ["O", 0.1448, 0.1886, 0.6664], ["O", 0.2715, 0.3077, 0.8138], ["O", 0.3213, 0.9603, 0.9681], ["Nb", 0.2433, 0.751, 0.8469], ["O", 0.5109, 0.5584, 0.4211], ["Nb", 0.8692, 0.3352, 0.763], ["O", 0.4923, 0.4377, 0.8268], ["O", 0.8588, 0.9669, 0.9213], ["Nb", 0.685, 0.8175, 0.4696], ["O", 0.4426, 0.0039, 0.4336], ["O", 0.1188, 0.4524, 0.6546], ["O", 0.1215, 0.0153, 0.9067], ["Nb", 0.0794, 0.0622, 0.6308], ["O", 0.6872, 0.4445, 0.4738], ["O", 0.1825, 0.1254, 0.4973], ["O", 0.6638, 0.9418, 0.4323], ["Nb", 0.4198, 0.6154, 0.4634], ["O", 0.4802, 0.2077, 0.7336], ["O", 0.9379, 0.5079, 0.4281], ["Nb", 0.4314, 0.5437, 0.8658], ["O", 0.7803, 0.2402, 0.9241], ["O", 0.5519, 0.3549, 0.9526], ["O", 0.0822, 0.7323, 0.8805], ["Nb", 0.4965, 0.9878, 0.9506], ["O", 0.8638, 0.4965, 0.7756], ["Hf", 0.946, 0.3606, 0.9115], ["O", 0.5713, 0.5501, 0.8966], ["O", 0.8074, 0.2885, 0.4223], ["Nb", 0.0302, 0.8011, 0.695], ["O", 0.9761, 0.3304, 0.7176], ["O", 0.2977, 0.8664, 0.8848], ["O", 0.2545, 0.0911, 0.7602], ["Nb", 0.8356, 0.4078, 0.4613], ["O", 0.9895, 0.0157, 0.5184], ["O", 0.3828, 0.3787, 0.3934], ["O", 0.2856, 0.6246, 0.8884], ["O", 0.3534, 0.1445, 0.8734], ["Nb", 0.1572, 0.9751, 0.5353], ["O", 0.5589, 0.7065, 0.4806], ["Nb", 0.1144, 0.5933, 0.9181], ["O", 0.8015, 0.4339, 0.8828], ["O", 0.1452, 0.0761, 0.5794], ["N", 0.6799, 0.0125, 0.7542], ["O", 0.8637, 0.8778, 0.9914], ["Nb", 0.2414, 0.0232, 0.8659], ["O", 0.0943, 0.8059, 0.5157], ["Nb", 0.4559, 0.2799, 0.852], ["O", 0.6209, 0.1468, 0.4012], ["O", 0.8268, 0.7916, 0.5002], ["O", 0.116, 0.7648, 0.8036], ["O", 0.8879, 0.87, 0.3975], ["O", 0.2403, 0.2527, 0.4343], ["O", 0.3792, 0.6674, 0.8265], ["O", 0.0078, 0.6759, 0.6527], ["Nb", 0.1132, 0.3657, 0.8343], ["O", 0.9686, 0.5344, 0.9339], ["Hf", 0.1429, 0.9486, 0.7812], ["O", 0.0033, 0.2729, 0.7943], ["Nb", 0.2217, 0.6986, 0.5445], ["N", 0.6661, 0.0243, 0.9665], ["O", 0.097, 0.9081, 0.6532], ["O", 0.135, 0.1152, 0.9894], ["Nb", 0.3408, 0.2301, 0.7644], ["N", 0.4355, 0.1965, 0.4972], ["O", 0.3582, 0.6698, 0.5167], ["O", 0.2236, 0.8518, 0.5707], ["O", 0.6257, 0.6243, 0.9901], ["Nb", 0.9889, 0.642, 0.7798], ["Nb", 0.7254, 0.0831, 0.9113], ["O", 0.9599, 0.6807, 0.5765], ["O", 0.5083, 0.8131, 0.9626], ["Nb", 0.6686, 0.4097, 0.9159], ["Nb", 0.0601, 0.5698, 0.6151], ["O", 0.2078, 0.5557, 0.9624], ["O", 0.3621, 0.4544, 0.4755], ["N", 0.002, 0.0642, 0.4324], ["N", 0.8788, 0.8733, 0.7064], ["O", 0.8857, 0.5299, 0.511], ["O", 0.8509, 0.7618, 0.7828], ["O", 0.4503, 0.1553, 0.9622], ["O", 0.3465, 0.3688, 0.9856], ["O", 0.7758, 0.0787, 0.86], ["O", 0.2519, 0.3405, 0.7299], ["O", 0.7645, 0.4622, 0.9587], ["Nb", 0.8276, 0.911, 0.7553], ["Nb", 0.3007, 0.2901, 0.4847], ["O", 0.1964, 0.3457, 0.5269], ["O", 0.5909, 0.9465, 0.5024], ["O", 0.4887, 0.1931, 0.803], ["O", 0.0011, 0.2833, 0.959], ["O", 0.9628, 0.9332, 0.8538], ["Nb", 0.6341, 0.1713, 0.7632], ["O", 0.317, 0.9434, 0.5099], ["O", 0.9575, 0.0103, 0.7781], ["O", 0.7274, 0.2863, 0.7331]]}, "structure_after_r2scan": {"lattice_angstrom": [[10.88, 0.0, 0.0], [0.0, 10.88, 0.0], [0.0, 0.0, 35.062]], "sites_fractional": [["Si", 0.9818, 0.9809, 0.3885], ["Si", 0.2811, 0.2656, 0.3873], ["Si", 0.0147, 0.5251, 0.3879], ["Si", 0.2402, 0.7107, 0.3899], ["Si", 0.5764, 0.0019, 0.4027], ["Si", 0.7366, 0.2277, 0.3845], ["Si", 0.4825, 0.4776, 0.3804], ["Si", 0.7843, 0.7658, 0.3842], ["Si", 0.1219, 0.3687, 0.3532], ["Si", 0.3883, 0.1119, 0.3522], ["Si", 0.1396, 0.8772, 0.3546], ["Si", 0.3723, 0.6201, 0.3452], ["Si", 0.6332, 0.3726, 0.3472], ["Si", 0.8752, 0.1155, 0.3475], ["Si", 0.6288, 0.8734, 0.351], ["Si", 0.883, 0.6241, 0.3457], ["Si", 0.9995, 0.2487, 0.3113], ["Si", 0.2551, 0.0031, 0.3121], ["Si", 0.01, 0.7574, 0.3111], ["Si", 0.242, 0.4928, 0.3099], ["Si", 0.4974, 0.2466, 0.3109], ["Si", 0.7469, 0.997, 0.3094], ["Si", 0.5005, 0.7525, 0.3109], ["Si", 0.7524, 0.5013, 0.3093], ["Si", 0.125, 0.125, 0.2715], ["Si", 0.375, 0.375, 0.2715], ["Si", 0.125, 0.625, 0.2715], ["Si", 0.375, 0.875, 0.2715], ["Si", 0.625, 0.125, 0.2715], ["Si", 0.875, 0.375, 0.2715], ["Si", 0.625, 0.625, 0.2715], ["Si", 0.875, 0.875, 0.2715], ["Si", 0.0, 0.0, 0.2327], ["Si", 0.25, 0.25, 0.2327], ["Si", 0.0, 0.5, 0.2327], ["Si", 0.25, 0.75, 0.2327], ["Si", 0.5, 0.0, 0.2327], ["Si", 0.75, 0.25, 0.2327], ["Si", 0.5, 0.5, 0.2327], ["Si", 0.75, 0.75, 0.2327], ["Si", 0.125, 0.375, 0.1939], ["Si", 0.375, 0.125, 0.1939], ["Si", 0.125, 0.875, 0.1939], ["Si", 0.375, 0.625, 0.1939], ["Si", 0.625, 0.375, 0.1939], ["Si", 0.875, 0.125, 0.1939], ["Si", 0.625, 0.875, 0.1939], ["Si", 0.875, 0.625, 0.1939], ["Si", 0.0, 0.25, 0.1552], ["Si", 0.25, 0.0, 0.1552], ["Si", 0.0, 0.75, 0.1552], ["Si", 0.25, 0.5, 0.1552], ["Si", 0.5, 0.25, 0.1552], ["Si", 0.75, 0.0, 0.1552], ["Si", 0.5, 0.75, 0.1552], ["Si", 0.75, 0.5, 0.1552], ["Si", 0.125, 0.125, 0.1164], ["Si", 0.375, 0.375, 0.1164], ["Si", 0.125, 0.625, 0.1164], ["Si", 0.375, 0.875, 0.1164], ["Si", 0.625, 0.125, 0.1164], ["Si", 0.875, 0.375, 0.1164], ["Si", 0.625, 0.625, 0.1164], ["Si", 0.875, 0.875, 0.1164], ["Si", 0.9987, 0.0008, 0.0771], ["Si", 0.2515, 0.2568, 0.0769], ["Si", 0.9976, 0.5007, 0.0758], ["Si", 0.2471, 0.7511, 0.0764], ["Si", 0.5015, 0.9996, 0.0791], ["Si", 0.7478, 0.2517, 0.0763], ["Si", 0.4956, 0.5041, 0.0771], ["Si", 0.759, 0.7407, 0.0785], ["Si", 0.1226, 0.3764, 0.0375], ["Si", 0.3665, 0.112, 0.041], ["Si", 0.1175, 0.87, 0.0371], ["Si", 0.3717, 0.63, 0.0366], ["Si", 0.6168, 0.3761, 0.0382], ["Si", 0.8747, 0.1282, 0.0378], ["Si", 0.6279, 0.8689, 0.0454], ["Si", 0.877, 0.6213, 0.0331], ["Si", 0.0261, 0.2249, 0.9998], ["Si", 0.2256, 0.0143, 0.0016], ["Si", 0.9711, 0.78, 0.9955], ["Si", 0.2631, 0.4855, 0.9992], ["Si", 0.4881, 0.3008, 0.9895], ["Si", 0.7576, 0.9795, 0.0065], ["Si", 0.5258, 0.7392, 0.0034], ["Si", 0.7171, 0.5217, 0.9992], ["Nb", 0.0392, 0.4062, 0.5282], ["N", 0.9546, 0.2911, 0.4918], ["O", 0.9756, 0.2338, 0.8635], ["O", 0.0761, 0.4868, 0.8056], ["O", 0.9954, 0.4185, 0.5806], ["O", 0.1228, 0.8646, 0.7274], ["O", 0.9217, 0.0734, 0.6248], ["O", 0.2046, 0.5946, 0.5923], ["O", 0.5873, 0.2735, 0.8744], ["O", 0.5408, 0.0366, 0.9083], ["O", 0.3574, 0.3877, 0.8784], ["Nb", 0.1201, 0.3106, 0.6888], ["N", 0.031, 0.6343, 0.7307], ["N", 0.1024, 0.4226, 0.8816], ["Nb", 0.9941, 0.8812, 0.9028], ["O", 0.0198, 0.7701, 0.9511], ["Nb", 0.9524, 0.6722, 0.5225], ["N", 0.1065, 0.5681, 0.5151], ["Nb", 0.0177, 0.1228, 0.4772], ["O", 0.1247, 0.6204, 0.3999], ["O", 0.3152, 0.707, 0.4325], ["O", 0.7679, 0.1943, 0.7961], ["O", 0.1076, 0.0625, 0.8271], ["Hf", 0.9079, 0.0973, 0.8291], ["O", 0.2725, 0.9049, 0.8155], ["Nb", 0.4523, 0.0122, 0.4851], ["O", 0.7325, 0.7121, 0.4251], ["O", 0.1418, 0.1648, 0.6621], ["O", 0.2596, 0.2866, 0.8101], ["O", 0.314, 0.9822, 0.9657], ["Nb", 0.23, 0.7401, 0.8442], ["O", 0.5133, 0.5535, 0.4199], ["Nb", 0.8597, 0.3104, 0.759], ["O", 0.4763, 0.4262, 0.8193], ["O", 0.8617, 0.9739, 0.9233], ["Nb", 0.6902, 0.8129, 0.4683], ["O", 0.4552, 0.989, 0.4314], ["O", 0.1147, 0.4333, 0.653], ["O", 0.1179, 0.0012, 0.9041], ["Nb", 0.0738, 0.0385, 0.628], ["O", 0.6868, 0.4358, 0.4724], ["O", 0.1835, 0.1108, 0.495], ["O", 0.6842, 0.9446, 0.4326], ["Nb", 0.4223, 0.6082, 0.4622], ["O", 0.4708, 0.1748, 0.7307], ["O", 0.9377, 0.5035, 0.4273], ["Nb", 0.4261, 0.5366, 0.8573], ["O", 0.7731, 0.2367, 0.9226], ["O", 0.5436, 0.3262, 0.9476], ["O", 0.075, 0.7164, 0.8809], ["Nb", 0.4938, 0.9981, 0.9575], ["O", 0.8523, 0.4719, 0.7707], ["Hf", 0.9396, 0.35, 0.9099], ["O", 0.5628, 0.5422, 0.8911], ["O", 0.8103, 0.2828, 0.421], ["Nb", 0.0156, 0.7795, 0.6931], ["O", 0.9728, 0.3055, 0.7158], ["O", 0.2923, 0.852, 0.8818], ["O", 0.2383, 0.0745, 0.7574], ["Nb", 0.8365, 0.4014, 0.4603], ["O", 0.9916, 0.9995, 0.5143], ["O", 0.3857, 0.3719, 0.3935], ["O", 0.2758, 0.6057, 0.8813], ["O", 0.3442, 0.1352, 0.8702], ["Nb", 0.1595, 0.9592, 0.5316], ["O", 0.5565, 0.7077, 0.4781], ["Nb", 0.1136, 0.5699, 0.9138], ["O", 0.7956, 0.4296, 0.8819], ["O", 0.1394, 0.053, 0.5767], ["N", 0.6663, 0.9834, 0.7561], ["O", 0.8558, 0.875, 0.9928], ["Nb", 0.2346, 0.008, 0.8623], ["O", 0.0984, 0.7915, 0.5147], ["Nb", 0.4438, 0.2694, 0.8485], ["O", 0.6219, 0.1444, 0.4005], ["O", 0.8285, 0.7793, 0.4987], ["O", 0.1026, 0.7502, 0.802], ["O", 0.8941, 0.8606, 0.3967], ["O", 0.2401, 0.2427, 0.4328], ["O", 0.3748, 0.6657, 0.8223], ["O", 0.9911, 0.6515, 0.6525], ["Nb", 0.1017, 0.3406, 0.8313], ["O", 0.9665, 0.5234, 0.9329], ["Hf", 0.1276, 0.9329, 0.7792], ["O", 0.9907, 0.2521, 0.7928], ["Nb", 0.2243, 0.6804, 0.5438], ["N", 0.6667, 0.0259, 0.9691], ["O", 0.0835, 0.8842, 0.6509], ["O", 0.1255, 0.1174, 0.9889], ["Nb", 0.3317, 0.2095, 0.7606], ["N", 0.4338, 0.183, 0.4956], ["O", 0.362, 0.6485, 0.5166], ["O", 0.2325, 0.8374, 0.5671], ["O", 0.6181, 0.6305, 0.9892], ["Nb", 0.9769, 0.6191, 0.7779], ["Nb", 0.7221, 0.0781, 0.9131], ["O", 0.9609, 0.669, 0.5747], ["O", 0.4976, 0.8246, 0.9659], ["Nb", 0.6579, 0.4069, 0.9118], ["Nb", 0.0524, 0.5529, 0.6138], ["O", 0.2123, 0.5429, 0.9589], ["O", 0.3659, 0.4441, 0.4733], ["N", 0.0072, 0.0584, 0.4297], ["N", 0.8649, 0.8533, 0.7046], ["O", 0.8846, 0.5171, 0.5094], ["O", 0.8385, 0.7387, 0.7829], ["O", 0.458, 0.152, 0.9938], ["O", 0.3568, 0.3713, 0.9903], ["O", 0.7581, 0.0637, 0.8609], ["O", 0.2474, 0.3185, 0.726], ["O", 0.7429, 0.4665, 0.9561], ["Nb", 0.8138, 0.8838, 0.7544], ["Nb", 0.303, 0.2826, 0.4826], ["O", 0.1966, 0.3313, 0.5247], ["O", 0.5967, 0.9403, 0.5012], ["O", 0.4805, 0.1799, 0.7998], ["O", 0.9873, 0.2807, 0.9593], ["O", 0.9426, 0.9167, 0.8544], ["Nb", 0.6229, 0.1454, 0.7613], ["O", 0.3202, 0.9289, 0.5061], ["O", 0.9392, 0.9882, 0.7774], ["O", 0.7196, 0.2544, 0.7299]]}, "definitions": "The barrier for holes is the channel's valence edge less the insulator's, and that for electrons is the insulator's conduction edge less the channel's. By our own rule, the glass's valence edge passes over one filled level for every 20 anions, which in oxides usually puts it 0.2 to 0.7 eV under the highest, and with nitrogen can put it further. Its conduction edge passes over up to as many empty levels that are spread over fewer than ten atoms.", "notes_on_the_results": {"why_null": "Most of this design's stacks have no gap, so charge can cross their interfaces and pin the line-up. The mean barriers are left null, as are those of each stack with no gap."}, "run_times": ["r²SCAN and HSE06 on the channel's crystal in our DFT code (8 atoms): 26 s on 16 vCPUs (Intel Xeon).", "melt, quench and vibrations of the glass with PET-MAD, 6 runs (100 atoms): 1,738 to 2,160 s each on 4 vCPUs (AMD EPYC).", "r²SCAN relaxation of the glass in our DFT code, 6 runs (100 atoms): 207 to 495 s each on 16 vCPUs (AMD EPYC, Intel Xeon).", "levels of the glass in our DFT code, once with HSE06 and twice with dielectric-dependent PBE0, 6 runs (100 atoms): 319 to 639 s each on 16 vCPUs (AMD EPYC, Intel Xeon).", "melt and quench of the insulator on the channel with PET-MAD, 10 runs (210 atoms): 904 to 1,670 s each on 16 vCPUs (AMD EPYC).", "r²SCAN relaxation of the stack in our DFT code, 10 runs (210 atoms): 156 to 419 s each on 16 vCPUs (AMD EPYC, Intel Xeon)."]}